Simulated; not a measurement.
{"formula": "Y4Ni2InSn4", "space_group": "C2/m", "property": "plasma frequency and Fermi velocity", "method": {"name": "r²SCAN", "program": "The DFT code and BoltzTraP2 26.3.1", "known_error": "In our tests on 28 metals, its plasma frequencies missed the measured ones by 13% in the median and were mostly too high, most of all in the magnets Fe and FeSn, at 1.7 and 2.6 times the measured."}, "notes": ["BoltzTraP2 interpolated the bands from 5126 irreducible k-points. The sums over the Fermi surface are at 300 K, without spin–orbit coupling. The plasma frequency is Drude's, unscreened. All electrons are taken to have one mean free path λ, which isn't calculated. Correlations that make electrons heavier are left out."], "values": {"plasma_frequency_eV": 2.47, "rms_fermi_velocity_1e5_m_per_s": 3.67, "resistivity_times_mean_free_path_1e-16_ohm_m2": 31.7, "lowest_plasma_frequency_eV": 1.95, "highest_plasma_frequency_eV": 2.77, "resistivity_times_mean_free_path_along_best_axis_1e-16_ohm_m2": 27.4, "resistivity_times_mean_free_path_along_worst_axis_1e-16_ohm_m2": 46.0}, "structure": {"cell": {"a": 16.011, "b": 4.538, "c": 7.427, "beta": 109.4}, "sites": [["Y", "4i", 0.3451, 0, 0.0458], ["Y", "4i", 0.4082, 0, 0.6062], ["Ni", "4i", 0.2218, 0, 0.643], ["In", "2a", 0, 0, 0], ["Sn", "4i", 0.0709, 0, 0.675], ["Sn", "4i", 0.2031, 0, 0.2736]], "relaxed_in": "r²SCAN", "starting_structure": "a calculated one from the Open Quantum Materials Database"}, "ground_state": {"method": "r²SCAN", "program": "dft", "energy_above_hull_meV_per_atom": 13, "magnetic_order": "none"}, "notes_on_the_results": {"notes": ["The plasma frequency is 2.77 eV at 13° from [101], 2.63 along b and 1.95 at 21° from c, with a root mean square of 2.47. On their own k-mesh, these sums have 0.40 states per eV and atom at the Fermi level.", "The resistivity times λ is 27.4 × 10⁻¹⁶ Ω m² at 13° from [101], 27.5 along b and 46.0 at 21° from c, with a harmonic mean of 31.7."]}, "run_times": {"this_property": ["r²SCAN single point with band energies, 13 runs (11 atoms, 200 k-points): from 13 s (bands at 86 k-points) to 52 s (bands at 1,282 k-points) on 16 vCPUs (AMD EPYC), summing to 7.2 min.", "BoltzTraP2, band interpolation and Boltzmann transport, 4 runs (11 atoms, 6 bands): from 3 s (86 irreducible k-points) to 18 s (1,886 irreducible k-points) on 4 vCPUs (AMD EPYC), summing to 28 s.", "BoltzTraP2, band interpolation and Boltzmann transport (11 atoms, 6 bands, 5,126 irreducible k-points): 55 s on 32 vCPUs (Intel Xeon).", "Together these used 2.4 vCPU-hours."]}}